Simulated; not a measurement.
{"formula": "La3Au2Ga3", "space_group": "Cmcm", "property": "electric field gradients and quadrupole couplings", "method": {"name": "r²SCAN", "program": "dft", "known_error": "These runs use's own PAW data, which differ from the ground state's."}, "notes": ["The gradients are for atoms at rest. Vzz is the tensor's principal value of largest size. A coupling is the size of eQVzz/h, for the isotope's tabulated quadrupole moment Q (Stone, IAEA, INDC(NDS)-0833, 2021). A site's number counts its element's sites in the structure's order.", "Spin–orbit coupling is left out, which can move the gradients at and beside Au. In our tests it moved some heavy elements' by next to nothing, and Bi's in Bi₂Se₃ by over half."], "caution": "Some of these results are doubtful; see the notes after them.", "values": {"sites": {"La1": {"Vzz_1e21_V_per_m2": -7.12, "asymmetry": 0.53, "isotope": "139La", "quadrupole_coupling_size_MHz": 35.5, "highest_NQR_line_MHz": 7.38}, "La2": {"Vzz_1e21_V_per_m2": 5.36, "asymmetry": 0.51, "isotope": "139La", "quadrupole_coupling_size_MHz": 26.7, "highest_NQR_line_MHz": 5.57}, "Au": {"Vzz_1e21_V_per_m2": 36.0, "asymmetry": 0.15, "Vzz_axis": "at 89° to its shortest bond (to Ga)", "isotope": "197Au", "quadrupole_coupling_size_MHz": 476, "highest_NQR_line_MHz": 239}, "Ga1": {"Vzz_1e21_V_per_m2": -1.35, "asymmetry": 0.88, "isotope": "69Ga", "quadrupole_coupling_size_MHz": 5.58, "highest_NQR_line_MHz": 3.13}, "Ga2": {"Vzz_1e21_V_per_m2": 5.09, "asymmetry": 0.24, "isotope": "69Ga", "quadrupole_coupling_size_MHz": 21.0, "highest_NQR_line_MHz": 10.6}}}, "structure": {"cell": {"a": 4.579, "b": 11.069, "c": 15.672}, "sites": [["La", "4c", 0, 0.1093, 0.25], ["La", "8f", 0, 0.3797, 0.1027], ["Au", "8f", 0, 0.3254, 0.6088], ["Ga", "4c", 0, 0.8212, 0.25], ["Ga", "8f", 0, 0.0971, 0.0418]], "relaxed_in": "r²SCAN", "starting_structure": "a calculated one from the Alexandria database"}, "ground_state": {"method": "r²SCAN", "program": "dft", "energy_above_hull_meV_per_atom": 57, "magnetic_order": "none"}, "notes_on_the_results": {"notes": ["Among the atoms of Au, Vzz lies along 2 different directions.", "By Löwdin's projections in the DFT code, Au's d orbitals hold 9.53 electrons, and dxy + dx²−y² − (dxz + dyz)/2 − dz² is −0.04, with z along the axis of Vzz. These counts move charge from anions to cations, so they compare only between sites with like neighbours, and to about 0.03 electron. A positive imbalance makes Vzz more positive, but uneven p orbitals, which aren't counted, often outweigh it.", "The gradient at Au is less sure than the known error says. Those of linear gold(I) were 11 to 38% too small, and those of square-planar gold(III) up to 1.9 mm/s off, most of all where the measured one is near zero.", "At La1, La2, Ga1 and Ga2, a coarser mesh of k-points may change the gradient by up to a quarter, or by 0.04 × 10²¹ V/m² where it is small.", "Where the asymmetry is near 1, Vzz's sign and axis say little."]}, "run_times": {"this_property": ["r²SCAN single point with electric field gradients (16 atoms, 480 k-points): 93 s on 4 vCPUs (Intel Xeon).", "r²SCAN single point with electric field gradients on a coarser k-mesh as a check (16 atoms, 288 k-points): 54 s on 4 vCPUs (Intel Xeon).", "r²SCAN single point (16 atoms, 288 k-points): 38 s on 16 vCPUs (Intel Xeon).", "Together these used 20 vCPU-minutes."]}}